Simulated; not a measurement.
{"formula": "C16H15N5O", "space_group": "P-1", "property": "Bader charges", "method": {"name": "r²SCAN+rVV10, with Bader's analysis of the density", "program": "our DFT code", "known_error": "In our tests on over 100 crystals, our DFT code's and VASP's mean charges of an element differed by 0.01 e in the median, and by about 0.3 e at most, in perchlorates, where our DFT code's match a calculation with all the electrons."}, "notes": ["Sites are numbered by element in the order of the structure's list, and are given only where an element's atoms differ by 0.05 e or more.", "A Bader charge is not an oxidation state: in a salt it's usually smaller, and in an alloy it also counts how the atoms share the space.", "Our own script averages the atoms' charges, and gives any maximum of the density on a bond between two like atoms of a non-metal or metalloid to those atoms.", "The remaining notes are on the crystal's structure and ground state.", "In a crystal of molecules, the gap in r²SCAN+rVV10 was typically 35 to 45% narrower than by G₀W₀ in our tests."], "structure": {"cell": {"a": 6.159, "b": 8.26, "c": 13.334, "alpha": 92.34, "beta": 95.28, "gamma": 94.47}, "sites": [["C", "2i", 0.0452, 0.1227, 0.1319], ["C", "2i", 0.1252, 0.3048, 0.0068], ["C", "2i", 0.0948, 0.7175, 0.0349], ["C", "2i", 0.1637, 0.3286, 0.4647], ["C", "2i", 0.2006, 0.2254, 0.0907], ["C", "2i", 0.1745, 0.8999, 0.9083], ["C", "2i", 0.2406, 0.0033, 0.2825], ["C", "2i", 0.2369, 0.6008, 0.7313], ["C", "2i", 0.253, 0.0554, 0.4676], ["C", "2i", 0.2538, 0.2053, 0.536], ["C", "2i", 0.2478, 0.8199, 0.994], ["C", "2i", 0.2779, 0.4487, 0.7655], ["C", "2i", 0.3622, 0.5211, 0.292], ["C", "2i", 0.4038, 0.3672, 0.326], ["C", "2i", 0.3944, 0.6934, 0.6851], ["C", "2i", 0.4789, 0.3877, 0.7533], ["H", "2i", -0.0144, 0.3217, 0.4611], ["H", "2i", 0.0796, 0.6482, 0.7383], ["H", "2i", 0.1449, 0.6507, 0.1003], ["H", "2i", 0.1542, 0.3755, 0.7998], ["H", "2i", 0.1578, 0.1816, 0.599], ["H", "2i", 0.2383, 0.3871, 0.972], ["H", "2i", 0.2266, 0.8795, 0.3082], ["H", "2i", 0.2315, 0.4533, 0.4826], ["H", "2i", 0.2039, 0.5664, 0.3009], ["H", "2i", 0.3695, 0.243, 0.1225], ["H", "2i", 0.3856, 0.0217, 0.2414], ["H", "2i", 0.3587, 0.8098, 0.6558], ["H", "2i", 0.4238, 0.2387, 0.5654], ["H", "2i", 0.4158, 0.8391, 0.0272], ["H", "2i", 0.5086, 0.2679, 0.7793], ["O", "2i", 0.251, 0.9129, 0.4893], ["N", "2i", 0.0536, 0.0277, 0.2129], ["N", "2i", 0.1464, 0.0468, 0.7773], ["N", "2i", 0.228, 0.2751, 0.3641], ["N", "2i", 0.2556, 0.1079, 0.3721], ["N", "2i", 0.2837, 0.0051, 0.8492]], "relaxed_in": "r²SCAN+rVV10", "starting_structure": "a measured one from the Crystallography Open Database"}, "values": {"mean_charges_e": {"C": 0.21, "H": 0.07, "O": -1.25, "N": -0.65}, "charges_of_unlike_sites_e": {"C1": 0.39, "C2": -0.02, "C3": -0.03, "C4": 0.3, "C5": 0.01, "C6": 0.43, "C7": 0.74, "C8": -0.05, "C9": 1.51, "C10": -0.02, "C11": -0.02, "C12": -0.04, "C13": -0.05, "C14": 0.32, "C15": -0.05, "C16": -0.04, "H1": 0.06, "H2": 0.08, "H3": 0.05, "H4": 0.04, "H5": 0.08, "H6": 0.06, "H7": 0.11, "H8": 0.05, "H9": 0.04, "H10": 0.09, "H11": 0.11, "H12": 0.09, "H13": 0.07, "H14": 0.1, "H15": 0.06, "N1": -0.88, "N2": -0.08, "N3": -0.75, "N4": -0.92, "N5": -0.61}, "mean_basin_volumes_Å3": {"C": 9.9, "H": 6.4, "O": 18.2, "N": 11.6}}, "ground_state": {"method": "r²SCAN+rVV10", "program": "our DFT code", "energy_above_hull_meV_per_atom": 256, "magnetic_order": "none"}, "run_times": {"this_property": ["Our DFT code, r²SCAN+rVV10 single point with Bader charges (74 atoms, 60 k-points): 42 s on 16 vCPUs (Intel Xeon)."]}}